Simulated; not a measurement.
{"formula": "GaRh2O6", "space_group": "P4_2/mnm", "property": "orbital make-up of the electronic states", "method": {"name": "r²SCAN, with Löwdin's projections of the states", "program": "our DFT code", "known_error": "In our tests on 61 crystals, our DFT code and VASP agreed within 0.05 eV on a centre and 1 point on a share nine times in ten, but another choice of orbitals often changes a share by 10 to 60% of itself, and typically moves a centre by 0.1 eV, or by 0.3 for an early metal's d and 0.7 for a metal's p."}, "notes": ["Our DFT code projects the states on free atoms' orbitals, made orthogonal by Löwdin's method, and our own script averages over energy, so counts and shares are approximate.", "A shell's centre is the mean energy of the middle 80% of its filled states, over all its element's atoms, and its marks are the means around their 10% and 90% points. Its count includes its share of the bonds, so a formally empty shell has one too.", "What a shell has below the lowest energy that is counted, as in the 2s bands of N, O and F, is left out, so its count can be short.", "Energies are from the Fermi level, and states are counted down to −12 eV, or −17 for Ga 4s. A shell may have gaps between its marks, so its centre is a mean and needn't be a level. Weight in a distant band can pull a mark far out, and the centre too.", "Densities of states are of both spins, and are converged to about 5%, except beside narrow peaks and in dips. Those at the Fermi level are averaged over about 0.1 eV, so beside a steep edge they take in its tail.", "The rest of the states lies in shells that aren't named, such as most elements' outer s, or in no orbital, as between the atoms. Most metals' empty p shells aren't projected on, so their neighbours' counts and shares take in part of that weight.", "The remaining notes are on the crystal's structure and ground state.", "Without a U, r²SCAN can turn an insulating oxide or halide with moments into a metal.", "r²SCAN can give a metal moments that are too large, or that the real one lacks, and can choose the wrong order."], "caution": "The crystal's structure or ground state is in some doubt; see the notes after the results.", "structure": {"cell": {"a": 4.483, "c": 9.175}, "sites": [["Ga", "2a", 0, 0, 0], ["Rh", "4e", 0, 0, 0.3322], ["O", "4f", 0.3071, 0.3071, 0], ["O", "8j", 0.3047, 0.3047, 0.3343]], "relaxed_in": "r²SCAN", "starting_structure": "a calculated one from the Alexandria database"}, "values": {"filled_shells": {"Ga 4s": {"electrons_per_atom": 0.5, "centre_eV": -6.63, "lower_mark_eV": -8.2, "upper_mark_eV": -2.3}, "Ga 4p": {"electrons_per_atom": 0.7, "centre_eV": -4.98, "lower_mark_eV": -7.2, "upper_mark_eV": -1.6}, "Rh 4d": {"electrons_per_atom": 6.8, "centre_eV": -3.56, "lower_mark_eV": -6.9, "upper_mark_eV": -0.6}, "O 2p": {"electrons_per_atom": 4.8, "centre_eV": -3.76, "lower_mark_eV": -6.9, "upper_mark_eV": -1.0}}, "states_at_the_fermi_level_per_eV_per_atom": 0.23, "mean_states_per_eV_per_atom_in_ranges_from_the_fermi_level": {"−1.5 to 0 eV": 0.68, "−0.3 to 0 eV": 0.42, "0 to 0.3 eV": 0.29, "0 to 1.5 eV": 0.22}, "shares_at_the_fermi_level_percent": {"O 2p": 53, "Rh 4d": 44, "the rest": 2}, "states_at_the_fermi_level_per_eV_per_atom_of_its_element": {"Ga 4s": 0.002, "Ga 4p": 0.009, "Rh 4d": 0.45, "O 2p": 0.18}}, "ground_state": {"method": "r²SCAN", "program": "our DFT code", "energy_above_hull_meV_per_atom": 54, "magnetic_order": "antiferromagnetic"}, "notes_on_the_results": {"notes": ["Within 1.5 eV of the Fermi level the density of states, per eV and atom and averaged over about 0.1 eV, is highest (0.94) at −1.10 eV. It stays above half of that from −2.63 to −0.18 eV, which reaches beyond those 1.5 eV. Unaveraged, it is under 0.002, as in a gap or a very light band, from about +1.03 to +1.68 eV.", "The remaining notes are on the crystal's structure and ground state.", "The ground state leaves out spin–orbit coupling, which is strong on Rh, and can change or remove the moments, and with them the order and any gap."]}, "run_times": {"this_property": ["Our DFT code, r²SCAN single point with density of states (36 atoms, 144 k-points, 847-point k-mesh for the density of states, spin-polarised): 97 s on 16 vCPUs (AMD EPYC)."]}}